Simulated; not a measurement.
{"formula": "TiWN2", "space_group": "P4/mmm", "property": "core-level shift in X-ray photoemission", "of": {"line": "Ti 2p", "reference": "titanium, in space group 194"}, "method": {"name": "r²SCAN without spin–orbit coupling, with a core electron lifted to the Fermi level on one atom in a supercell of 64 atoms, and the valence electrons relaxed (ΔSCF). Our own script subtracts the reference crystal's result", "program": "VASP 6.6.1", "known_error": "In our tests on 43 lines of metals it missed the measured shifts by 0.3 eV on average, and Pd's and Pt's in intermetallics were about 0.6 too high."}, "notes": ["A positive shift is a higher binding energy than the reference's. The initial-state part is from the level's depth in the ground state, and the screening part is positive where the hole is screened less well than in the reference. Satellites, vibrations and surfaces are left out.", "The level's depth is from the crystal's own cell, and the screening part from two runs of the supercell with the same settings, with the hole and without. There the hole's atom is a species of its own, and the others may have softer PAW files.", "The reference was calculated at its measured structure."], "structure": {"cell": {"a": 3.027, "c": 4.275}, "sites": [["Ti", "1a", 0, 0, 0], ["W", "1d", 0.5, 0.5, 0.5], ["N", "1b", 0, 0, 0.5], ["N", "1c", 0.5, 0.5, 0]], "relaxed_in": "r²SCAN", "starting_structure": "an ordered model of a disordered alloy, made by putting other elements into a structure from the Materials Project or the Crystallography Open Database and relaxing it with the learned potential PET-OMat"}, "values": {"binding_energy_from_the_fermi_level_eV": 454.78, "binding_energy_shift_eV": 0.98, "initial_state_part_eV": 1.17, "screening_part_eV": -0.19, "counted_from": "the Fermi level", "reference_counted_from": "the Fermi level"}, "ground_state": {"method": "r²SCAN", "program": "our DFT code", "energy_above_hull_meV_per_atom": 317, "magnetic_order": "none"}, "run_times": {"this_property": ["VASP, r²SCAN ground state with its core levels, 2 runs: 37 s (2 atoms, 6,776 k-points) and 2.0 min (4 atoms, 5,324 k-points) on 16 vCPUs (AMD EPYC).", "VASP, r²SCAN ΔSCF core-level binding energy from a ground state and a core-hole run, 2 runs: 8.3 min (36 atoms, 4×4×4 k-mesh) and 9.5 min (64 atoms, 36 k-points) on 16 vCPUs (AMD EPYC).", "Together these used 5.4 vCPU-hours.", "Its runs, timed or not, include those on its reference."]}}